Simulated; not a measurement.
{"formula": "MgCu8In3", "space_group": "R3m", "property": "plasma frequency and Fermi velocity", "method": {"name": "r²SCAN", "program": "The DFT code and BoltzTraP2 26.3.1", "known_error": "In our tests on 28 metals, its plasma frequencies missed the measured ones by 13% in the median and were mostly too high, most of all in the magnets Fe and FeSn, at 1.7 and 2.6 times the measured."}, "notes": ["BoltzTraP2 interpolated the bands from 826 irreducible k-points. The sums over the Fermi surface are at 300 K, without spin–orbit coupling. The plasma frequency is Drude's, unscreened. All electrons are taken to have one mean free path λ, which isn't calculated. Correlations that make electrons heavier are left out."], "structure": {"cell": {"a": 4.954, "c": 24.423}, "sites": [["Mg", "3a", 0, 0, 0], ["Cu", "3a", 0, 0, 0.1865], ["Cu", "3a", 0, 0, 0.6866], ["Cu", "9b", 0.167, 0.833, 0.2705], ["Cu", "9b", 0.1669, 0.8331, 0.7695], ["In", "3a", 0, 0, 0.3719], ["In", "3a", 0, 0, 0.498], ["In", "3a", 0, 0, 0.8773]], "relaxed_in": "r²SCAN", "starting_structure": "a calculated one from the Alexandria database"}, "values": {"plasma_frequency_eV": 6.26, "rms_fermi_velocity_1e5_m_per_s": 8.1, "resistivity_times_mean_free_path_1e-16_ohm_m2": 10.8, "lowest_plasma_frequency_eV": 6.24, "highest_plasma_frequency_eV": 6.29, "resistivity_times_mean_free_path_along_best_axis_1e-16_ohm_m2": 10.8, "resistivity_times_mean_free_path_along_worst_axis_1e-16_ohm_m2": 10.9}, "ground_state": {"method": "r²SCAN", "program": "dft", "energy_above_hull_meV_per_atom": 5, "magnetic_order": "none"}, "notes_on_the_results": {"notes": ["The plasma frequency is 6.24 eV in the ab plane and 6.29 along c, with a root mean square of 6.26. On their own k-mesh, these sums have 0.33 states per eV and atom at the Fermi level.", "The resistivity times λ is 10.8 × 10⁻¹⁶ Ω m² in the ab plane and 10.9 along c, with a harmonic mean of 10.8."]}, "run_times": {"this_property": ["r²SCAN single point with band energies (12 atoms, 256 k-points, bands at 58 k-points): 34 s on 4 vCPUs (AMD EPYC).", "r²SCAN single point with band energies, 6 runs (12 atoms, 256 k-points): from 10 s (bands at 132 k-points) to 52 s (bands at 826 k-points) on 16 vCPUs (AMD EPYC), summing to 3.6 min.", "BoltzTraP2, band interpolation and Boltzmann transport, 4 runs (12 atoms, 6 bands): from 12 s (58 irreducible k-points) to 20 s (826 irreducible k-points) on 4 vCPUs (AMD EPYC), summing to 57 s.", "Together these used 64 vCPU-minutes."]}}